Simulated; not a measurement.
{"formula": "Na2AgUSe4", "space_group": "P2/m", "property": "Bader charges", "method": {"name": "r²SCAN+rVV10, with Bader's analysis of the density", "program": "our DFT code", "known_error": "In our tests on over 100 crystals, our DFT code's and VASP's mean charges of an element differed by 0.01 e in the median, and by about 0.3 e at most, in perchlorates, where our DFT code's match a calculation with all the electrons."}, "notes": ["Sites are numbered by element in the order of the structure's list, and are given only where an element's atoms differ by 0.05 e or more.", "A Bader charge is not an oxidation state: in a salt it's usually smaller, and in an alloy it also counts how the atoms share the space.", "Our own script averages the atoms' charges, and gives any maximum of the density on a bond between two like atoms of a non-metal or metalloid to those atoms.", "Electrons between the atoms, as in an electride, count as an atom's unless the density has a maximum there.", "The values leave out spin–orbit coupling.", "The remaining notes are on the crystal's structure and ground state.", "A partly filled 5f shell has several states in r²SCAN, and a calculation can end in one that is up to 0.1 eV per atom above the lowest, with another gap and another ranking of the magnetic orders.", "The ground state's moments on uranium are the spins alone, without the orbital moments that spin–orbit coupling brings. The real moments on uranium, and their order, may be quite different, or they may vanish.", "r²SCAN puts the filled 5f levels of uranium too high and the empty ones too low, which can close a gap.", "r²SCAN+rVV10 can give a metal moments that are too large, or that the real one lacks, and can choose the wrong order."], "caution": "The crystal's structure or ground state is in some doubt; see the notes after the results.", "values": {"mean_charges_e": {"Na": 0.85, "Ag": 0.43, "U": 2.0, "Se": -1.03}, "charges_of_unlike_sites_e": {"Se1": -1.0, "Se2": -1.06}, "mean_basin_volumes_Å3": {"Na": 9.4, "Ag": 19.1, "U": 20.0, "Se": 33.8}}, "structure": {"cell": {"a": 6.658, "b": 4.176, "c": 7.309, "beta": 108.07}, "sites": [["Na", "1a", 0, 0, 0], ["Na", "1e", 0.5, 0.5, 0], ["Ag", "1f", 0, 0.5, 0.5], ["U", "1g", 0.5, 0, 0.5], ["Se", "2m", 0.2574, 0, 0.7356], ["Se", "2n", 0.2574, 0.5, 0.2722]], "relaxed_in": "r²SCAN+rVV10", "starting_structure": "a calculated one from the Alexandria database"}, "ground_state": {"method": "r²SCAN+rVV10", "program": "our DFT code", "energy_above_hull_meV_per_atom": 39, "magnetic_order": "antiferromagnetic", "kind_of_order_is_decided_in_this_method": false}, "notes_on_the_results": {"notes": ["The remaining notes are on the crystal's structure and ground state.", "The magnetic order is undecided, since the lowest states are too close to rank with confidence."]}, "run_times": {"this_property": ["Our DFT code, r²SCAN+rVV10 single point with Bader charges (16 atoms, 240 k-points, spin-polarised): 2.1 min on 16 vCPUs (Intel Xeon)."]}}